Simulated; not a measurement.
{"formula": "Ti2Rh3Ir3", "space_group": "Pm", "property": "Mössbauer parameters", "of": {"nucleus": "193Ir"}, "method": {"name": "r²SCAN", "program": "dft", "known_error": "These runs use's own PAW data, which differ from the ground state's."}, "notes": ["Spin–orbit coupling is left out, which can move the gradients at and beside Ir. In our tests it moved some heavy elements' by next to nothing, and Bi's in Bi₂Se₃ by over half."], "caution": "The crystal's structure or ground state is in some doubt; see the notes after the results.", "values": {"sites": {"Ir1": {"isomer_shift_mm_per_s": 1.02, "quadrupole_splitting_mm_per_s": 0.79, "Vzz_1e21_V_per_m2": 5.1, "asymmetry": 0.05, "Vzz_axis": "towards a neighbouring Ti"}, "Ir2": {"isomer_shift_mm_per_s": 0.94, "quadrupole_splitting_mm_per_s": -0.76, "Vzz_1e21_V_per_m2": -4.59, "asymmetry": 0.66, "Vzz_axis": "at 80° to its shortest bond (to Ir)"}, "Ir3": {"isomer_shift_mm_per_s": 1.01, "quadrupole_splitting_mm_per_s": -1.18, "Vzz_1e21_V_per_m2": -7.4, "asymmetry": 0.47, "Vzz_axis": "at 80° to its shortest bond (to Rh)"}}, "mean_isomer_shift_mm_per_s": 0.99}, "structure": {"cell": {"a": 5.458, "b": 4.369, "c": 5.473, "beta": 119.76}, "sites": [["Ti", "1a", 0, 0, 0], ["Ti", "1b", 0.3344, 0.5, 0.6724], ["Rh", "1a", 0.502, 0, 0.5041], ["Rh", "1a", 0.9986, 0, 0.5022], ["Rh", "1b", 0.8346, 0.5, 0.1709], ["Ir", "1a", 0.5025, 0, 0.0054], ["Ir", "1b", 0.3366, 0.5, 0.1704], ["Ir", "1b", 0.8335, 0.5, 0.6672]], "relaxed_in": "r²SCAN", "starting_structure": "a calculated one from the Open Quantum Materials Database"}, "ground_state": {"method": "r²SCAN", "program": "dft", "energy_above_hull_meV_per_atom": 37, "magnetic_order": "none"}, "notes_on_the_results": {"notes": ["The parameters are for atoms at rest. Velocities are for the γ ray of 73 keV. The splitting has the sign of eQVzz, for the ground level's tabulated quadrupole moment Q of +751 mb (Stone, IAEA, INDC(NDS)-0833, 2021). A site's number counts its element's sites in the structure's order.", "By Löwdin's projections in the DFT code, Ir1's d orbitals hold 7.93 electrons, and dxy + dx²−y² − (dxz + dyz)/2 − dz² is +0.01, with z along the axis of Vzz; Ir2's d orbitals hold 7.93 electrons, and dxy + dx²−y² − (dxz + dyz)/2 − dz² is +0.01, with z along the axis of Vzz; Ir3's d orbitals hold 7.94 electrons, and dxy + dx²−y² − (dxz + dyz)/2 − dz² is +0.03, with z along the axis of Vzz. These counts move charge from anions to cations, so they compare only between sites with like neighbours, and to about 0.03 electron. A positive imbalance makes Vzz more positive, but uneven p orbitals, which aren't counted, often outweigh it.", "The isomer shift is against Ir metal, from the density at the nucleus by a straight line that is fitted to the measured shifts of 7 sites. So few sites make the known error itself unsure, and five of them are complex ions, which we calculated in salts of our own choice.", "The remaining notes are on the crystal's structure and ground state.", "Another structure of this formula, one from Alexandria in space group Pmmm, lies 36 meV per atom below the crystal."]}, "run_times": {"this_property": ["r²SCAN single point with electric field gradients (8 atoms, 3,510 k-points): 50 s on 16 vCPUs (Intel Xeon).", "r²SCAN single point with electric field gradients on a coarser k-mesh as a check (8 atoms, 1,728 k-points): 2.2 min on 4 vCPUs (Intel Xeon).", "r²SCAN single point (8 atoms, 768 k-points): 18 s on 16 vCPUs (Intel Xeon).", "Together these used 27 vCPU-minutes."]}}